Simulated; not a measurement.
{"formula": "Cs3Na3PbBr8", "space_group": "R-3m", "property": "orbital make-up of the electronic states", "method": {"name": "r²SCAN+rVV10, with Löwdin's projections of the states", "program": "our DFT code", "known_error": "In our tests on 61 crystals, our DFT code and VASP agreed within 0.05 eV on a centre and 1 point on a share nine times in ten, but another choice of orbitals often changes a share by 10 to 60% of itself, and typically moves a centre by 0.1 eV, or by 0.3 for an early metal's d and 0.7 for a metal's p."}, "notes": ["Our DFT code projects the states on free atoms' orbitals, made orthogonal by Löwdin's method, and our own script averages over energy, so counts and shares are approximate.", "A shell's centre is the mean energy of the middle 80% of its filled states, over all its element's atoms, and its marks are the means around their 10% and 90% points. Its count includes its share of the bonds, so a formally empty shell has one too.", "Energies are from the valence-band top, and states are counted down to −17 eV. A shell may have gaps between its marks, so its centre is a mean and needn't be a level. Weight in a distant band can pull a mark far out, and the centre too.", "The shares of the highest filled and the lowest empty state are means over any states that are degenerate with them. Those within 0.3 eV can differ, since a flatter band nearby can outweigh that state.", "The rest of the states lies in shells that aren't named, such as most elements' outer s, or in no orbital, as between the atoms. Most metals' empty p shells aren't projected on, so their neighbours' counts and shares take in part of that weight.", "The empty d shell of Cs isn't projected on, so the other atoms' shares take in part of that weight.", "These states are calculated without spin–orbit coupling, which would split Br 4p, Cs 5p and Pb 6p.", "The remaining notes are on the crystal's structure and ground state.", "Without spin–orbit coupling, the gap in r²SCAN+rVV10 of a halide of Tl or Pb is typically about 10% too narrow.", "With spin–orbit coupling a gap in r²SCAN+rVV10 is usually too narrow, so it needn't be nearer the real one than the gap without."], "values": {"filled_shells": {"Cs 5p": {"electrons_per_atom": 6.0, "centre_eV": -7.26, "lower_mark_eV": -7.6, "upper_mark_eV": -7.1}, "Pb 6s": {"electrons_per_atom": 2.0, "centre_eV": -6.22, "lower_mark_eV": -7.2, "upper_mark_eV": -0.2}, "Pb 6p": {"electrons_per_atom": 1.4, "centre_eV": null, "lower_mark_eV": null, "upper_mark_eV": -1.8}, "Br 4p": {"electrons_per_atom": 5.7, "centre_eV": -1.3, "lower_mark_eV": -2.2, "upper_mark_eV": -0.8}}, "shares_within_0.3_eV_of_the_valence_band_top_percent": {"Br 4p": 82, "Pb 6s": 17, "the rest": 1}, "shares_within_0.3_eV_of_the_conduction_band_bottom_percent": {"Pb 6p": 56, "Br 4p": 17, "the rest": 28}, "shares_of_the_highest_filled_state_percent": {"Br 4p": 82, "Pb 6s": 17, "the rest": 1}, "shares_of_the_lowest_empty_state_percent": {"Pb 6p": 53, "Br 4p": 16, "the rest": 31}}, "structure": {"cell": {"a": 8.78, "c": 24.627}, "sites": [["Cs", "9d", 0.5, 0, 0.5], ["Na", "9e", 0.5, 0, 0], ["Pb", "3a", 0, 0, 0], ["Br", "6c", 0, 0, 0.2679], ["Br", "18h", 0.1684, 0.8316, 0.0665]], "relaxed_in": "r²SCAN+rVV10", "starting_structure": "a calculated one from the Alexandria database"}, "ground_state": {"method": "r²SCAN+rVV10", "program": "our DFT code", "energy_above_hull_meV_per_atom": 54, "magnetic_order": "none"}, "notes_on_the_results": {"notes": ["Part of Pb 6p lies far down, among the s bands, which pull its lower mark down to −13.1 eV, and can pull its centre too, which comes out at −3.24 eV, so neither is given as a value.", "The highest energy at which Cs 5p holds most of the states is −7.07 eV, and the next band begins 0.20 eV above that."]}, "run_times": {"this_property": ["Our DFT code, r²SCAN+rVV10 single point with density of states (15 atoms, 4×4×4 k-mesh, 8×8×8 k-mesh for the density of states): 33 s on 16 vCPUs (Intel Xeon)."]}}